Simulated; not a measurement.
{"formula": "Ba2Sr(PO4)2", "space_group": "R-3m", "property": "dielectric response", "method": {"name": "r²SCAN perturbation theory, at 0 K", "program": "dft", "known_error": "In our tests against measurements, in r²SCAN, electronic permittivities of main-group and closed-shell compounds were typically 4% too high (65 crystals)."}, "notes": ["The indices and the reflectance, at normal incidence, hold well below the gap and above the vibrations, and the polarisability is by Clausius and Mossotti's relation. A single permittivity is a mean over directions, and the single index and the reflectance follow from the mean electronic permittivity. The principal indices are listed lowest first, and the birefringence is their spread.", "Tensors have x along a and y in the plane of a and b, and a Born tensor is that of the atom at its site's listed position, with a row for each direction of the field. An element's sites are numbered in the structure's order.", "The listed frequencies are harmonic, at Γ and transverse, with each degenerate set given once. Stability away from Γ wasn't calculated.", "The remaining notes are on the crystal's structure and ground state.", "The gap in r²SCAN is typically 20 to 30% too narrow, by our tests."], "caution": "Some of these results are doubtful; see the notes after them.", "structure": {"cell": {"a": 5.547, "c": 20.773}, "sites": [["Ba", "6c", 0, 0, 0.2072], ["Sr", "3a", 0, 0, 0], ["P", "6c", 0, 0, 0.4035], ["O", "6c", 0, 0, 0.33], ["O", "18h", 0.1521, 0.8479, 0.5712]], "relaxed_in": "r²SCAN", "starting_structure": "a calculated one from the Materials Project"}, "values": {"static_permittivity": null, "electronic_permittivity": 3.07, "ionic_permittivity": null, "refractive_index": 1.75, "principal_refractive_indices": [1.749, 1.749, 1.755], "birefringence": 0.007, "reflectance_below_the_gap": 0.075, "electronic_polarisability_Å3_per_formula_unit": 18.0, "static_permittivity_tensor": null, "electronic_permittivity_tensor": [[3.06, 0, 0], [0, 3.06, 0], [0, 0, 3.08]], "born_charges_e": [{"site": "Ba", "mean": 2.84, "tensor": [[2.76, 0, 0], [0, 2.76, 0], [0, 0, 3.01]]}, {"site": "Sr", "mean": 2.55, "tensor": [[2.58, 0, 0], [0, 2.58, 0], [0, 0, 2.5]]}, {"site": "P", "mean": 3.37, "tensor": [[3.32, 0, 0], [0, 3.32, 0], [0, 0, 3.46]]}, {"site": "O1", "mean": -1.83, "tensor": [[-1.29, 0, 0], [0, -1.29, 0], [0, 0, -2.91]]}, {"site": "O2", "mean": -1.89, "tensor": [[-2.19, 0.29, 0.31], [0.29, -1.86, -0.18], [0.35, -0.2, -1.6]]}], "infrared_active_frequencies_cm-1": [22, 123, 162, 178, 193, 421, 549, 552, 927, 986, 1069], "permittivity_that_each_adds": null, "other_optical_frequencies_cm-1": [112, 117, 161, 181, 182, 188, 205, 404, 558, 600, 936, 981, 1066], "highest_polar_longitudinal_frequency_cm-1": 1155}, "ground_state": {"method": "r²SCAN", "program": "dft", "energy_above_hull_meV_per_atom": 9, "magnetic_order": "none"}, "notes_on_the_results": {"notes": ["The static permittivity is too unsure to count as a result. A polar vibration, at 22 cm⁻¹, is too near zero to tell whether the crystal would distort, since for such a vibration a real frequency under 25 cm⁻¹ can't be told from an imaginary one. As calculated, the static permittivity would be 95.3 in the plane of a and b and 9.07 along c, with a mean of 66.6. The polar vibrations' mean frequency, weighted by what each adds and taken over inverse squares, is only roughly 23 cm⁻¹.", "The lowest optical vibration's kinetic energy is 54% Sr and 42% O, and the highest one's 62% O and 38% P.", "The structure's symmetry forbids piezoelectricity."]}, "run_times": {"this_property": ["r²SCAN DFPT Γ-point phonons, permittivity and Born charges with their ground state (13 atoms, 4×4×4 k-mesh, further k-points of its own for the field's response): 22 s on 16 vCPUs (Intel Xeon)."]}}